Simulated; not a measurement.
{"formula": "GdAu", "space_group": "Cmcm", "property": "altermagnetism and spin splitting", "method": {"name": "r²SCAN", "program": "dft", "known_error": "Its classing of a given order agreed with a second analysis for all 137 antiferromagnets in our tests, so it is as sure as the calculated order and structure."}, "notes": ["The values leave out spin–orbit coupling.", "The remaining notes are on the crystal's structure and ground state.", "r²SCAN can choose the wrong magnetic order in a metal."], "structure": {"cell": {"a": 3.795, "b": 11.088, "c": 4.653}, "sites": [["Gd", "4c", 0, 0.1381, 0.25], ["Au", "4c", 0, 0.4113, 0.25]], "relaxed_in": "r²SCAN", "starting_structure": "a calculated one from the Open Quantum Materials Database"}, "values": {"is_altermagnet": false, "largest_spin_moment_within_a_sphere_μB": 7.14}, "ground_state": {"method": "r²SCAN", "program": "dft", "energy_above_hull_meV_per_atom": 0, "magnetic_order": "antiferromagnetic"}, "notes_on_the_results": {"notes": ["In the calculated order, spins are parallel out to 3.80 Å, and opposed in all of the Gd–Gd pairs at 3.85 Å and in all at 3.90 Å. The real crystal's pattern can be another.", "It isn't an altermagnet, since an inversion takes one spin's atoms to the other's, which makes the two spins' bands the same at every k-point. None of the orders that were searched is one."]}}